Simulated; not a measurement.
{"formula": "C8H10N2O7S", "space_group": "P-1", "property": "orbital make-up of the electronic states", "method": {"name": "r²SCAN+rVV10, with Löwdin's projections of the states", "program": "our DFT code", "known_error": "In our tests on 61 crystals, our DFT code and VASP agreed within 0.05 eV on a centre and 1 point on a share nine times in ten, but another choice of orbitals often changes a share by 10 to 60% of itself, and typically moves a centre by 0.1 eV, or by 0.3 for an early metal's d and 0.7 for a metal's p."}, "notes": ["Our DFT code projects the states on free atoms' orbitals, made orthogonal by Löwdin's method, and our own script averages over energy, so counts and shares are approximate.", "A shell's centre is the mean energy of the middle 80% of its filled states, over all its element's atoms, and its marks are the means around their 10% and 90% points. Its count includes its share of the bonds, so a formally empty shell has one too.", "Energies are from the valence-band top, and states are counted down to −12 eV. A shell may have gaps between its marks, so its centre is a mean and needn't be a level. Weight in a distant band can pull a mark far out, and the centre too.", "The shares of the highest filled and the lowest empty state are means over any states that are degenerate with them. Those within 0.3 eV can differ, since a flatter band nearby can outweigh that state.", "The rest of the states lies in shells that aren't named, such as most elements' outer s, or in no orbital, as between the atoms.", "The remaining notes are on the crystal's structure and ground state.", "In a crystal of molecules, the gap in r²SCAN+rVV10 was typically 35 to 45% narrower than by G₀W₀ in our tests."], "caution": "Some of these results are doubtful; see the notes after them.", "structure": {"cell": {"a": 7.123, "b": 8.845, "c": 9.883, "alpha": 82.9, "beta": 71.35, "gamma": 65.45}, "sites": [["C", "2i", 0.0225, 0.2643, 0.0001], ["C", "2i", 0.2006, 0.6933, 0.5977], ["C", "2i", 0.2143, 0.5349, 0.578], ["C", "2i", 0.2303, 0.7942, 0.482], ["C", "2i", 0.2658, 0.4757, 0.4392], ["C", "2i", 0.2774, 0.7366, 0.3444], ["C", "2i", 0.288, 0.3064, 0.4206], ["C", "2i", 0.2974, 0.5787, 0.3225], ["H", "2i", 0.0322, 0.4097, 0.137], ["H", "2i", 0.0522, 0.1015, 0.8567], ["H", "2i", 0.1662, 0.7362, 0.7041], ["H", "2i", 0.1973, 0.3344, 0.6573], ["H", "2i", 0.2189, 0.9173, 0.4982], ["H", "2i", 0.292, 0.1157, 0.8542], ["H", "2i", 0.2573, 0.7262, 0.9934], ["H", "2i", 0.2846, 0.2884, 0.0208], ["H", "2i", 0.3396, 0.5328, 0.2157], ["H", "2i", 0.3548, 0.1469, 0.2786], ["O", "2i", 0.0739, 0.9913, 0.2105], ["O", "2i", 0.1766, 0.4425, 0.6937], ["O", "2i", 0.1881, 0.6807, 0.9447], ["O", "2i", 0.2592, 0.2139, 0.522], ["O", "2i", 0.3414, 0.2622, 0.2862], ["O", "2i", 0.4, 0.7732, 0.069], ["O", "2i", 0.4253, 0.957, 0.2201], ["N", "2i", 0.1279, 0.1566, 0.8934], ["N", "2i", 0.1216, 0.3253, 0.0563], ["S", "2i", 0.294, 0.8743, 0.2013]], "relaxed_in": "r²SCAN+rVV10", "starting_structure": "a measured one from the Crystallography Open Database"}, "values": {"filled_shells": {"C 2p": {"electrons_per_atom": 2.5, "centre_eV": -5.3, "lower_mark_eV": -10.1, "upper_mark_eV": -1.0}, "H 1s": {"electrons_per_atom": 0.5, "centre_eV": -7.53, "lower_mark_eV": -11.2, "upper_mark_eV": -3.9}, "O 2p": {"electrons_per_atom": 4.8, "centre_eV": -4.21, "lower_mark_eV": -8.7, "upper_mark_eV": -1.6}, "N 2p": {"electrons_per_atom": 4.2, "centre_eV": -5.72, "lower_mark_eV": -10.2, "upper_mark_eV": -1.2}, "S 3p": {"electrons_per_atom": 1.5, "centre_eV": -7.18, "lower_mark_eV": -10.6, "upper_mark_eV": -4.7}}, "shares_within_0.3_eV_of_the_valence_band_top_percent": {"C 2p": 65, "O 2p": 33, "the rest": 1}, "shares_within_0.3_eV_of_the_conduction_band_bottom_percent": {"C 2p": 77, "O 2p": 19, "the rest": 4}, "shares_of_the_highest_filled_state_percent": {"C 2p": 67, "O 2p": 32, "the rest": 1}, "shares_of_the_lowest_empty_state_percent": {"C 2p": 76, "O 2p": 19, "the rest": 5}}, "ground_state": {"method": "r²SCAN+rVV10", "program": "our DFT code", "energy_above_hull_meV_per_atom": 144, "magnetic_order": "none"}, "notes_on_the_results": {"notes": ["What a shell has below the lowest energy that is counted, as in the 2s bands of N, O and F, is left out, so its count can be short. That limit may run through a band here, so the marks and centres of C 2p, H 1s, N 2p and S 3p may depend on it.", "The remaining notes are on the crystal's structure and ground state.", "Its volume ends 5% smaller than in the measured structure from which it began. The calculation leaves out thermal and zero-point expansion."]}, "run_times": {"this_property": ["Our DFT code, r²SCAN+rVV10 single point with density of states (56 atoms, 36 k-points, 378-point k-mesh for the density of states): 98 s on 16 vCPUs (AMD EPYC)."]}}